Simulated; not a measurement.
{"material": "Lu2Ni2In", "space_group": "P4/mbm (127)", "method": "Plane-wave PAW DFT in our DFT code, on a perfect, fully ordered crystal, which may really be disordered, or stable only at another pressure or temperature. The main method, r²SCAN, relaxed it at 0 K within its space group, and searched its primitive cell for a lower electronic or magnetic state. Its Fermi surface is in r²SCAN, PBEsol, LAK (the meta-GGA of Lebeda, Aschebrock and Kümmel), HSE06 and r²SCAN with spin–orbit coupling, all from that structure and any moments, with no further search. Spin–orbit coupling is left out unless it's named. The interpolated bands were cut into sheets at a row of energies, for a thermal mean at 295 K, and Chambers's formula was summed over the electrons' semiclassical orbits on them, without magnetic breakdown. Except in any section on phonons, the scattering isn't calculated. Every state is assumed to have either the same mean free path λ or the same relaxation time, whose size then cancels from the weak-field Hall coefficient. In r²SCAN, PBEsol, LAK and r²SCAN with spin–orbit coupling the sheets are the program's coarser ones, since the run with the usual ones failed. The Hall tensors for assumed scattering in r²SCAN, PBEsol, LAK and r²SCAN with spin–orbit coupling, at 295 K, and any bands' parts of them, come instead from further runs, in which our own code summed the weak-field limit of Chambers's formula over the sheets' triangles, with no orbits. Those sheets were cut at the usual accuracy.", "definitions": "The Hall tensor R is that of E = (R B) × J, and is negative for electrons. Its mean is a third of its trace. The Hall density is 1/|eR|, from that mean, and counts the carriers only for a single round pocket. ρλ is the resistivity times an equal path, and its mean is that of the mean conductivity. The Hall mobility is the size of the mean R over the mean resistivity, so in an anisotropic metal it mixes directions. It's left out where the anisotropy is extreme, or puts it above the mobility for every choice of axes. The ballistic conductance is per area of the named plane. x lies along a, y in the plane of a and b, and z at right angles to both.", "tests": "Our tests, as shares of a Hall tensor's largest component (or of 0.5e-10 m³/C, if that is more), for assumed scattering: in the main method, finer meshes and sheets moved about 4,000 metals' tensors at 0 K by a median 0.3%, about one in 100 by over 10%, and the worst by 56%. Our own sum over the triangles stands in for the orbits where the usual sheets failed, where ρλ differs over tenfold between directions, or where the tensors at 0 and 295 K lie very far apart. In PBEsol, VASP with BoltzTraP2 repeated 131 cells of up to 8 atoms within a median 2.5% for equal paths and 5% for equal times, though a tenth were over about 20% off, and the worst 73%. The finer settings moved the mean transverse magnetoresistance at 100 T nm by a median 0.3% of itself and up to 20%, where it's over 0.001%. HSE06's k-mesh is twice as coarse as the others', and neither it nor the phonons' meshes were tested.", "lab_check": "Our Hall coefficients missed their lab check, which was fixed beforehand for equal paths. In 15 nonmagnetic compounds at room temperature, two of them silicides and none an aluminide, the main method's differed from the measured ones by a median 59%, with one sign wrong, and 5 of 14 elements' signs were wrong too. For equal times the compounds' differed by 57%, with no sign wrong. With the phonons' own scattering they differed by 39%, with no sign wrong, in the 14 that gave a value. Most of the measurements are of films or were read off figures, and three doubtful ones were left out. Other studies of three of our worst misses, which we looked for only afterwards, differ from those used by up to tenfold and lie nearer to ours, so these figures may overstate our errors up to twofold.", "series": ["Crystals in P4/mbm with 2 In, 4 Ni and 4 X in the primitive cell: Hall coefficients", "Crystals in P4/mbm with 2 In, 4 Lu and 4 X in the primitive cell: Hall coefficients"], "doubts": ["Some of these results are doubtful; see the notes after them."], "with_the_phonons'_scattering": "Its phonons weren't calculated, so its stability is unchecked too.", "Hall_coefficient_at_295_K_for_assumed_scattering_1e-10_m3_C": {"r²SCAN": {"equal_mean_free_paths": {"field along a": -0.753, "field along c": -0.679, "mean": -0.728}, "equal_relaxation_times": {"field along a": -1.38, "field along c": -2.32, "mean": -1.7}}, "PBEsol": {"equal_mean_free_paths": {"field along a": -0.907, "field along c": -1.43, "mean": -1.08}, "equal_relaxation_times": {"field along a": -1.43, "field along c": -1.87, "mean": -1.58}}, "LAK": {"equal_mean_free_paths": {"field along a": -0.961, "field along c": 0.231, "mean": -0.564}, "equal_relaxation_times": {"field along a": -1.61, "field along c": -2.92, "mean": -2.05}}, "HSE06": {"equal_mean_free_paths": {"field along a": -1.36, "field along c": 1.05, "mean": -0.56}, "equal_relaxation_times": {"field along a": -2.63, "field along c": -7.32, "mean": -4.2}}, "r²SCAN with spin–orbit coupling": {"equal_mean_free_paths": {"field along a": -1.07, "field along c": 1.55, "mean": -0.195}, "equal_relaxation_times": {"field along a": -1.25, "field along c": -1.03, "mean": -1.18}}}, "its_mean_for_equal_paths": {"sign": "All 5 methods with a value have it negative, though they share that assumption.", "range_across_methods_1e-10_m3_C": 0.885, "as_percent_of_their_mean_size": 140.0}, "from_that_mean": {"r²SCAN": {"sign": "as of electrons", "Hall_density_1e22_per_cm3": 8.57, "Hall_density_per_atom": 1.59, "Hall_mobility_for_each_nm_of_path_cm2_V_s": 0.466}, "PBEsol": {"sign": "as of electrons", "Hall_density_1e22_per_cm3": 5.77, "Hall_density_per_atom": 1.07, "Hall_mobility_for_each_nm_of_path_cm2_V_s": 0.723}, "LAK": {"sign": "as of electrons", "Hall_density_1e22_per_cm3": 11.1, "Hall_density_per_atom": 2.06, "Hall_mobility_for_each_nm_of_path_cm2_V_s": 0.348}, "HSE06": {"sign": "as of electrons", "Hall_density_1e22_per_cm3": 11.1, "Hall_density_per_atom": 2.07, "Hall_mobility_for_each_nm_of_path_cm2_V_s": 0.282}, "r²SCAN with spin–orbit coupling": {"sign": "as of electrons", "Hall_density_1e22_per_cm3": 32.0, "Hall_density_per_atom": 5.95, "Hall_mobility_for_each_nm_of_path_cm2_V_s": 0.118}}, "by_band_in_r²SCAN_for_equal_paths": {"about": "The bands near the Fermi level, upwards in energy, but for those with next to no part. Two that a screw axis sticks together on a face of the zone count as one.", "bands": [{"percent_of_the_conductivity": 27.4, "part_of_the_mean_Hall_coefficient_1e-10_m3_C": 3.4}, {"percent_of_the_conductivity": 46.8, "part_of_the_mean_Hall_coefficient_1e-10_m3_C": -1.02}, {"percent_of_the_conductivity": 25.1, "part_of_the_mean_Hall_coefficient_1e-10_m3_C": -2.95}, {"percent_of_the_conductivity": 0.7, "part_of_the_mean_Hall_coefficient_1e-10_m3_C": -0.169}]}, "magnetoresistance": {"about": "The rise of the resistivity in a field, in % and to no finer than 0.001, for equal paths. It depends only on the field times the path. A mean is over fields and currents along x, y and z. These values have no lab check.", "transverse_mean": {"r²SCAN": {"100 T nm": 3.0, "1000 T nm": 68.0}, "PBEsol": {"100 T nm": 3.3, "1000 T nm": 69.0}, "LAK": {"100 T nm": 2.8, "1000 T nm": 66.0}, "HSE06": {"100 T nm": 3.1, "1000 T nm": 75.0}, "r²SCAN with spin–orbit coupling": {"100 T nm": 3.0, "1000 T nm": 70.0}}, "longitudinal_mean": {"r²SCAN": {"100 T nm": 0.79, "1000 T nm": 11.0}, "PBEsol": {"100 T nm": 0.91, "1000 T nm": 12.0}, "LAK": {"100 T nm": 0.68, "1000 T nm": 10.0}, "HSE06": {"100 T nm": 0.87, "1000 T nm": 11.0}, "r²SCAN with spin–orbit coupling": {"100 T nm": 0.7, "1000 T nm": 10.0}}, "in_r²SCAN_at_100_T_nm": {"field along x": {"current along x": 0.97, "current along y": 3.1, "current along z": 2.4}, "field along y": {"current along x": 3.1, "current along y": 0.97, "current along z": 2.4}, "field along z": {"current along x": 3.6, "current along y": 3.6, "current along z": 0.44}}}, "Fermi_surface": {"r²SCAN": {"rho_lambda_1e-16_ohm_m2": {"along a": 17.8, "along c": 12.5, "mean": 15.6}, "mean_speed_1e5_m_s": 4.76, "ballistic_conductance_1e15_S_m2": {"(001)": 0.5, "(100)": 0.405, "(110)": 0.426, "(101)": 0.52, "(111)": 0.53}}, "PBEsol": {"rho_lambda_1e-16_ohm_m2": {"along a": 16.6, "along c": 12.4, "mean": 15.0}, "mean_speed_1e5_m_s": 4.63, "ballistic_conductance_1e15_S_m2": {"(001)": 0.508, "(100)": 0.43, "(110)": 0.452, "(101)": 0.533, "(111)": 0.547}}, "LAK": {"rho_lambda_1e-16_ohm_m2": {"along a": 18.8, "along c": 12.6, "mean": 16.2}, "mean_speed_1e5_m_s": 4.7, "ballistic_conductance_1e15_S_m2": {"(001)": 0.493, "(100)": 0.388, "(110)": 0.407, "(101)": 0.509, "(111)": 0.516}}, "HSE06": {"rho_lambda_1e-16_ohm_m2": {"along a": 25.3, "along c": 13.9, "mean": 19.9}, "mean_speed_1e5_m_s": 5.78, "ballistic_conductance_1e15_S_m2": {"(001)": 0.437, "(100)": 0.304, "(110)": 0.304, "(101)": 0.44, "(111)": 0.435}}, "r²SCAN with spin–orbit coupling": {"rho_lambda_1e-16_ohm_m2": {"along a": 19.6, "along c": 12.6, "mean": 16.6}, "mean_speed_1e5_m_s": 4.56, "ballistic_conductance_1e15_S_m2": {"(001)": 0.49, "(100)": 0.373, "(110)": 0.395, "(101)": 0.503, "(111)": 0.509}}}, "at_0_K": {"Hall_coefficient_1e-10_m3_C": {"r²SCAN": {"equal_mean_free_paths": {"field along a": -1.12, "field along c": -0.703, "mean": -0.983}, "equal_relaxation_times": {"field along a": -1.82, "field along c": -2.48, "mean": -2.04}}}, "largest_change_of_a_component_with_finer_meshes_and_sheets_in_r²SCAN": {"equal_mean_free_paths": {"1e-10_m3_C": 0.011, "percent_of_the_largest_component": 1.0}, "equal_relaxation_times": {"1e-10_m3_C": 0.024, "percent_of_the_largest_component": 0.9}}}, "copper_calculated_likewise": {"Hall_coefficient_at_295_K_1e-10_m3_C": {"with_the_phonons'_scattering": {"r²SCAN": -0.399, "PBEsol": -0.389, "RPBE": -0.477}, "equal_mean_free_paths": {"r²SCAN": -0.357, "PBEsol": -0.358, "LAK": -0.35, "HSE06": -0.375}, "equal_relaxation_times": {"r²SCAN": -0.452, "PBEsol": -0.453, "LAK": -0.444, "HSE06": -0.472}}, "transverse_magnetoresistance_at_100_T_nm_percent": {"r²SCAN": 0.027, "PBEsol": 0.027, "LAK": 0.027, "HSE06": 0.028}}, "structure_in_r²SCAN": {"conventional_cell": {"lengths_A": [7.2559, 7.2559, 3.5269], "angles_deg": [90.0, 90.0, 90.0]}, "primitive_vectors_A": [[7.2559, 0.0, 0.0], [0.0, 7.2559, 0.0], [0.0, 0.0, 3.5269]], "fractional_sites": [["Lu", 0.1741, 0.6741, 0.0], ["Lu", 0.8259, 0.3259, 0.0], ["Lu", 0.3259, 0.1741, 0.0], ["Lu", 0.6741, 0.8259, 0.0], ["Ni", 0.3803, 0.8803, 0.5], ["Ni", 0.6197, 0.1197, 0.5], ["Ni", 0.1197, 0.3803, 0.5], ["Ni", 0.8803, 0.6197, 0.5], ["In", 0.0, 0.0, 0.5], ["In", 0.5, 0.5, 0.5]]}, "notes_on_the_results": {"doubts": ["In HSE06 the program warned of a possible lower state, with a gap or unpaired spins, though true metals can get that warning too. None was searched for.", "In r²SCAN its bands' parts of the mean Hall coefficient for equal paths nearly cancel, so unequal scattering could change even its sign."]}, "run_times": ["r²SCAN relaxation of the crystal, with a search for lower electronic states, in our DFT code (10 atoms): 253 s on 32 vCPUs (Intel Xeon).", "r²SCAN Fermi sheets at 295 K, with their orbits in a magnetic field, in our DFT code, in which at least one calculation stopped for want of memory: 167 s on 16 vCPUs (Intel Xeon).", "r²SCAN Fermi sheets at 295 K, with their orbits in a magnetic field, in our DFT code (10 atoms): 68 s on 16 vCPUs (Intel Xeon).", "r²SCAN Fermi sheets at 0 K, with their orbits in a magnetic field, in our DFT code, 2 runs (10 atoms): 27 to 54 s each on 16 vCPUs (AMD EPYC).", "PBEsol Fermi sheets at 295 K, with their orbits in a magnetic field, in our DFT code, in which at least one calculation stopped for want of memory: 102 s on 16 vCPUs (Intel Xeon).", "PBEsol Fermi sheets at 295 K, with their orbits in a magnetic field, in our DFT code (10 atoms): 99 s on 16 vCPUs (Intel Xeon).", "LAK Fermi sheets at 295 K, with their orbits in a magnetic field, in our DFT code, in which at least one calculation stopped for want of memory: 211 s on 16 vCPUs (Intel Xeon).", "LAK Fermi sheets at 295 K, with their orbits in a magnetic field, in our DFT code (10 atoms): 52 s on 16 vCPUs (Intel Xeon).", "HSE06 Fermi sheets at 295 K, with their orbits in a magnetic field, in our DFT code (10 atoms): 480 s on 16 vCPUs (Intel Xeon).", "r²SCAN with spin–orbit coupling Fermi sheets at 295 K, with their orbits in a magnetic field, in our DFT code, in which at least one calculation stopped for want of memory: 304 s on 16 vCPUs (Intel Xeon).", "r²SCAN with spin–orbit coupling Fermi sheets at 295 K, with their orbits in a magnetic field, in our DFT code (10 atoms): 269 s on 16 vCPUs (Intel Xeon).", "r²SCAN Fermi sheets at 295 K, for the sum over their triangles, in our DFT code (10 atoms): 587 s on 16 vCPUs (Intel Xeon).", "PBEsol Fermi sheets at 295 K, for the sum over their triangles, in our DFT code (10 atoms): 267 s on 16 vCPUs (AMD EPYC).", "LAK Fermi sheets at 295 K, for the sum over their triangles, in our DFT code (10 atoms): 474 s on 16 vCPUs (Intel Xeon).", "r²SCAN with spin–orbit coupling Fermi sheets at 295 K, for the sum over their triangles, in our DFT code, in which at least one calculation stopped for want of memory: 139 s on 16 vCPUs (AMD EPYC).", "r²SCAN with spin–orbit coupling Fermi sheets at 295 K, for the sum over their triangles, in our DFT code (10 atoms): 593 s on 32 vCPUs (AMD EPYC)."]}